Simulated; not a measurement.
{"formula": "K2LiCeCl6", "space_group": "P2_1/c", "property": "band gap", "method": {"name": "HSE06, without phonons or spin–orbit coupling", "program": "dft", "known_error": "We have no test on such magnets, and in our tests on 44 magnetic insulators of 3d metals HSE06 missed the measured gap by 0.7 eV on average."}, "notes": ["Coordinates of k are in the reciprocal axes of the conventional cell.", "The remaining notes are on the crystal's structure and ground state.", "r²SCAN+U can choose the wrong magnetic order, or give one to a crystal that really has none."], "caution": "The crystal's structure or ground state is in some doubt; see the notes after the results.", "values": {"band_gap_eV": 4.85, "gap_type": "direct", "valence_top_at": "zone-boundary point k = (0.5, 0, 0)", "conduction_bottom_at": "zone-boundary point k = (0.5, 0, 0)", "least_direct_gap_eV": 4.85, "sizes_of_the_largest_moments_within_atomic_spheres_μB": {"Ce": 0.98}}, "structure": {"cell": {"a": 7.192, "b": 7.53, "c": 12.47, "beta": 124.57}, "sites": [["K", "4e", 0.227, 0.0692, 0.7483], ["Li", "2a", 0, 0, 0], ["Ce", "2d", 0.5, 0, 0.5], ["Cl", "4e", 0.1412, 0.2056, 0.4502], ["Cl", "4e", 0.249, 0.6961, 0.4524], ["Cl", "4e", 0.3348, 0.0248, 0.24]], "relaxed_in": "r²SCAN+U (U = 1 eV on Ce)", "starting_structure": "a calculated one from the Alexandria database"}, "ground_state": {"method": "r²SCAN+U", "program": "dft", "energy_above_hull_meV_per_atom": 39, "band_gap_eV": 2.16, "magnetic_order": "ferromagnetic", "kind_of_order_is_decided_in_this_method": false}, "notes_on_the_results": {"notes": ["Both edges belong to the majority spin.", "The valence bands are as high at Γ, to within 0.01 eV.", "The remaining notes are on the crystal's structure and ground state.", "The magnetic order is undecided, since the lowest states are too close to rank with confidence. The spins lie 7.2 Å or more apart and hardly couple, so they would be paramagnetic at all but the lowest temperatures."]}, "run_times": {"this_property": ["HSE06 single point with band energies (20 atoms, 18 k-points, bands at 7 k-points, spin-polarised): 9.7 min on 16 vCPUs (Intel Xeon)."]}}